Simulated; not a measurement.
{"formula": "Sr3V2O8", "space_group": "R-3m", "property": "orbital make-up of the electronic states", "method": {"name": "r²SCAN, with Löwdin's projections of the states", "program": "our DFT code", "known_error": "In our tests on 61 crystals, our DFT code and VASP agreed within 0.05 eV on a centre and 1 point on a share nine times in ten, but another choice of orbitals often changes a share by 10 to 60% of itself, and typically moves a centre by 0.1 eV, or by 0.3 for an early metal's d and 0.7 for a metal's p."}, "notes": ["Our DFT code projects the states on free atoms' orbitals, made orthogonal by Löwdin's method, and our own script averages over energy, so counts and shares are approximate.", "A shell's centre is the mean energy of the middle 80% of its filled states, over all its element's atoms, and its marks are the means around their 10% and 90% points. Its count includes its share of the bonds, so a formally empty shell has one too.", "What a shell has below the lowest energy that is counted, as in the 2s bands of N, O and F, is left out, so its count can be short.", "Energies are from the valence-band top, and states are counted down to −12 eV. A shell may have gaps between its marks, so its centre is a mean and needn't be a level. Weight in a distant band can pull a mark far out, and the centre too.", "The shares of the highest filled and the lowest empty state are means over any states that are degenerate with them. Those within 0.3 eV can differ, since a flatter band nearby can outweigh that state.", "The rest of the states lies in shells that aren't named, such as most elements' outer s, or in no orbital, as between the atoms. Most metals' empty p shells aren't projected on, so their neighbours' counts and shares take in part of that weight.", "The empty d shell of Sr is projected on for the shares, and not for the counts.", "The d shell of Sr is wide enough to take in part of the neighbours' states, so its weight in the filled states can be too high.", "The remaining notes are on the crystal's structure and ground state.", "In our tests on thirteen oxides of pentavalent V, the gap in r²SCAN was from 13% narrower than the measured one to 30% wider, and more often wider."], "structure": {"cell": {"a": 5.609, "c": 20.119}, "sites": [["Sr", "3a", 0, 0, 0], ["Sr", "6c", 0, 0, 0.202], ["V", "6c", 0, 0, 0.4061], ["O", "6c", 0, 0, 0.3219], ["O", "18h", 0.1659, 0.8341, 0.5652]], "relaxed_in": "r²SCAN", "starting_structure": "a calculated one from the Open Quantum Materials Database"}, "values": {"filled_shells": {"V 3d": {"electrons_per_atom": 3.0, "centre_eV": -2.77, "lower_mark_eV": -3.4, "upper_mark_eV": -2.0}, "O 2p": {"electrons_per_atom": 5.0, "centre_eV": -1.68, "lower_mark_eV": -3.1, "upper_mark_eV": -0.3}}, "shares_within_0.3_eV_of_the_valence_band_top_percent": {"O 2p": 97, "Sr 4d": 1, "the rest": 1}, "shares_within_0.3_eV_of_the_conduction_band_bottom_percent": {"V 3d": 69, "O 2p": 22, "Sr 4d": 5, "the rest": 4}, "shares_of_the_highest_filled_state_percent": {"O 2p": 99, "the rest": 1}, "shares_of_the_lowest_empty_state_percent": {"V 3d": 70, "O 2p": 16, "Sr 4d": 9, "the rest": 5}}, "ground_state": {"method": "r²SCAN", "program": "our DFT code", "energy_above_hull_meV_per_atom": 0, "magnetic_order": "none"}, "notes_on_the_results": {"notes": ["The remaining notes are on the crystal's structure and ground state.", "The crystal's relaxation began in space group C2 with 13 atoms in the primitive cell, and ended within 0.03 Å of the higher symmetry of space group R-3m."]}, "run_times": {"this_property": ["Our DFT code, r²SCAN single point with density of states, 2 runs (13 atoms, 144 k-points, 1,521-point k-mesh for the density of states): 56 to 60 s each on 16 vCPUs (AMD EPYC).", "Of these, the runs added for the analysis of the shells (methods run: r²SCAN) used 15 vCPU-minutes.", "Of these, the runs added for the analysis of the band edges (methods run: r²SCAN) used 16 vCPU-minutes.", "A calculation may also rest on runs that weren't added for it."]}}